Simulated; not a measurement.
{"formula": "RbNaFe2Br8", "space_group": "C2/m", "property": "lattice thermal conductivity", "of": {"temperature_K": 300}, "method": {"name": "harmonic phonons by finite displacements in r²SCAN+U+rVV10", "program": "Our DFT code for the forces and phonopy 4.13 for the interpolation, with our own scripts for the force constants and sums", "known_error": "In our tests of r²SCAN, 11 of 136 crystals with a measured structure had an imaginary mode, and in 7 crystals whose lowest mode was at 20i to 73i cm⁻¹, VASP's lay within 9 cm⁻¹ of it."}, "notes": ["Its magnetic state has less symmetry than its space group, as has any distortion that comes with it, which can split modes, and where it makes two kinds of one named point, the softer is listed.", "Wavevectors q are in the reciprocal axes of the conventional cell.", "The remaining notes are on the crystal's structure and ground state.", "In our tests on five chlorides and bromides, the gap in r²SCAN with a U was up to 1.5 eV too narrow.", "r²SCAN+U+rVV10 can choose the wrong magnetic order, or give one to a crystal that really has none."], "caution": "Some of these results are doubtful; see the notes after them.", "structure": {"cell": {"a": 10.872, "b": 7.713, "c": 9.928, "beta": 99.39}, "sites": [["Rb", "2a", 0, 0, 0], ["Na", "2c", 0, 0, 0.5], ["Fe", "4i", 0.4051, 0, 0.7213], ["Br", "4i", 0.2673, 0, 0.5145], ["Br", "4i", 0.317, 0, 0.922], ["Br", "8j", 0.0363, 0.2538, 0.7249]], "relaxed_in": "r²SCAN+U+rVV10 (U = 2.5 eV on Fe)", "starting_structure": "a calculated one from the Alexandria database"}, "values": {"conductivity_W_per_m_K": null}, "ground_state": {"method": "r²SCAN+U+rVV10", "program": "our DFT code", "energy_above_hull_meV_per_atom": 34, "magnetic_order": "antiferromagnetic"}, "notes_on_the_results": {"notes": ["No conductivity was calculated, since the Boltzmann equation needs every phonon to be real.", "There are imaginary modes at 6 of the 8 wavevectors that were calculated. The lowest calculated mode is 20i cm⁻¹ at the zone-boundary point q = (1, 0, 0). It has 59% of its kinetic energy on Br and 40% on Rb. Rb moves furthest. So the crystal would probably distort at 0 K, unless zero-point motion prevents it. Heat can make such a structure stable, which harmonic phonons can't show."]}, "run_times": {"this_property": ["Our DFT code, r²SCAN+U+rVV10 single point, 178 runs (spin-polarised): from 12 s (24 atoms, 32 k-points) to 2.1 min (48 atoms, 16 k-points) on 16 vCPUs, summing to 2.5 h.", "Our DFT code, PBEsol+U single point (24 atoms, 12 k-points, spin-polarised): 26 s on 4 vCPUs (Intel Xeon).", "Our DFT code, PBEsol+U relaxation, 3 runs (24 atoms, spin-polarised): from 14 s (12 k-points, 9 steps) to 33 s (54 k-points, 2 steps) on 16 vCPUs, summing to 70 s.", "Our DFT code, PBEsol+U single point with band energies, 2 runs (24 atoms, 54 k-points, spin-polarised): 35 s (bands at 23 k-points) and 1.7 min (bands at 66 k-points) on 16 vCPUs (Intel Xeon).", "Our DFT code, PBEsol+U DFPT permittivity and Born charges with their ground state (24 atoms, 24 k-points, further k-points of its own for the field's response, spin-polarised): 2.6 min on 16 vCPUs (Intel Xeon).", "phonopy, phonon spectrum and thermal properties from given force constants (12 atoms): 4 s on 4 vCPUs (AMD EPYC).", "phonopy, phonon density of states from given force constants (12 atoms): 3 s on 4 vCPUs (AMD EPYC).", "Together these used 41 vCPU-hours."]}}